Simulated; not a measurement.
{"formula": "Sr2Ge", "space_group": "Pnma", "property": "vacancy", "of": {"defect": "Ge vacancy", "charge": 0}, "method": {"name": "r²SCAN supercell, relaxed in a fixed cell", "program": "dft", "known_error": "In 25 pure metals the vacancy's energy was 0.3 eV from the measured one on average and up to 1.1 eV off, and five vacancies other than O's in compounds with a gap were 0.2 to 1.1 eV too low; no alloy or metallic compound was checked, and of magnetic compounds only two oxides, whose O vacancies were 0.3 and 0.9 eV too high."}, "notes": ["It is in a supercell of 72 atoms that repeats every 12.6 Å.", "In the compound the chemical potential of Ge is at most its element's, and wherever it is lower, the vacancy costs less by as much.", "This functional tends to spread electrons that may really be localised, with a distortion and a deep level, and no starting structure was made to localise a single one.", "Only the neutral defect was calculated, though in a crystal with a gap a charged one may cost less."], "values": {"formation_energy_with_its_atom_put_in_its_element_eV": 2.94, "the_same_with_no_atom_moved_eV": 3.18, "element_as": "Ge (space group Fd-3m)", "change_of_net_moment_muB": 1.9}, "structure": {"cell": {"a": 8.161, "b": 5.166, "c": 9.586}, "sites": [["Sr", "4c", 0.018, 0.25, 0.1737], ["Sr", "4c", 0.1502, 0.25, 0.5793], ["Ge", "4c", 0.2533, 0.25, 0.8994]], "relaxed_in": "r²SCAN", "starting_structure": "a measured one from the Crystallography Open Database"}, "ground_state": {"method": "r²SCAN", "program": "dft", "energy_above_hull_meV_per_atom": 0, "magnetic_order": "none"}, "notes_on_the_results": {"notes": ["Relaxing moves the nearest atoms: 7 Sr by between 0.15 Å inwards and 0.22 Å outwards.", "The crystal's gap in r²SCAN is 0.67 eV, and the vacancy leaves 2.0 electrons in the conduction band or near it. Further filled levels lie up to about 0.1 eV above the valence band. Electrons or holes crowd the band of so small a cell, and an estimate of that, 0.04 eV, has been taken off the energy. Even so, the vacancy's energy can lie 0.5 eV from a lone one's.", "A learned potential (PET-OMat) gave DFT its first guess, and found no other low minimum by pushing the atoms around this vacancy.", "The remaining notes are on the crystal's structure and ground state.", "At its size, the gap in r²SCAN is typically 20 to 40% too narrow, by our tests, and can be under half the real one."]}, "run_times": {"this_property": ["The learned potential PET-OMat, relaxations of a supercell with a vacancy (71 atoms, 1 defect position): 34 s on 16 vCPUs (AMD EPYC).", "r²SCAN relaxation in a fixed cell, 3 runs (4 k-points, 4 steps): from 27 s (72 atoms) to 80 s (71 atoms, spin-polarised) on 16 vCPUs (AMD EPYC), summing to 2.4 min.", "r²SCAN single point, 6 runs (71 atoms, spin-polarised): from 62 s (4 k-points) to 2.8 min (16 k-points) on 16 vCPUs (AMD EPYC), summing to 8.6 min.", "r²SCAN single point, 2 runs (12 atoms): 9 s (24 k-points) and 17 s (96 k-points) on 4 vCPUs (AMD EPYC).", "Together these used 3.1 vCPU-hours.", "Its runs, timed or not, include those on the perfect crystal, but not any shared ones behind its element's energy."]}}